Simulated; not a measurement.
{"formula": "YRh3", "space_group": "P6_3/mmc", "property": "Bader charges", "method": {"name": "r²SCAN, with Bader's analysis of the density", "program": "our DFT code", "known_error": "In our tests on over 100 crystals, our DFT code's and VASP's mean charges of an element differed by 0.01 e in the median, and by about 0.3 e at most, in perchlorates, where our DFT code's match a calculation with all the electrons."}, "notes": ["Sites are numbered by element in the order of the structure's list, and are given only where an element's atoms differ by 0.05 e or more.", "A Bader charge is not an oxidation state: in a salt it's usually smaller, and in an alloy it also counts how the atoms share the space.", "Our own script averages the atoms' charges, and gives any maximum of the density on a bond between two like atoms of a non-metal or metalloid to those atoms.", "Electrons between the atoms, as in an electride, count as an atom's unless the density has a maximum there."], "caution": "The crystal's structure or ground state is in some doubt; see the notes after the results.", "values": {"mean_charges_e": {"Y": 1.74, "Rh": -0.58}, "charges_of_unlike_sites_e": {"Y1": 1.82, "Y2": 1.7, "Rh1": -0.79, "Rh2": -0.38, "Rh3": -0.45, "Rh4": -0.6}, "mean_basin_volumes_Å3": {"Y": 14.6, "Rh": 17.9}}, "structure": {"cell": {"a": 5.223, "c": 17.369}, "sites": [["Y", "2c", "1/3", "2/3", 0.25], ["Y", "4f", "1/3", "2/3", 0.0422], ["Rh", "2a", 0, 0, 0], ["Rh", "2b", 0, 0, 0.25], ["Rh", "2d", "1/3", "2/3", 0.75], ["Rh", "12k", 0.1672, 0.3344, 0.6265]], "relaxed_in": "r²SCAN", "starting_structure": "a calculated one from the Materials Project"}, "ground_state": {"method": "r²SCAN", "program": "our DFT code", "energy_above_hull_meV_per_atom": 0, "magnetic_order": "none"}, "notes_on_the_results": {"notes": ["The remaining notes are on the crystal's structure and ground state.", "Learned potentials relaxed some other structures of this formula and put them higher, and DFT didn't calculate them, so one may still be lower."]}, "run_times": {"this_property": ["Our DFT code, r²SCAN single point with Bader charges (24 atoms, 300 k-points): 35 s on 16 vCPUs (AMD EPYC)."]}}